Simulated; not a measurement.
{"formula": "Sn2O(CN2)", "space_group": "Pccn", "property": "point defect", "of": {"defect": "Si on N's site"}, "method": {"name": "HSE06 supercell at one k-point, with the atoms held where r²SCAN left them after a search in PBEsol, and corrected for its size", "program": "VASP 6.6.1, with our DFT code for the band gap and the permittivities, and pydefect 0.10.1 for the correction"}, "notes": ["Charges from +3 to −1 were calculated, in a supercell of 96 atoms whose images lie 11.1 Å apart. There, at one mean-value k-point, away from Γ, VASP relaxed 15 defect structures with PBEsol, and then, with r²SCAN, the best at each charge that the defect held. A relaxation stops, often at its first step in the second functional, once it is predicted to gain under 4 meV more in the first or 8 meV in the second, and that gain is counted. One that runs out of steps may have up to 50 meV left. The size correction (after Kumagai and Oba) uses a static permittivity of 12 to 69 by axis.", "Only the nearest neighbours are listed, so longer bonds may be left out.", "The remaining notes are on the crystal's structure and ground state.", "The gap in r²SCAN is typically 20 to 30% too narrow, by our tests."], "caution": "Some of these results are doubtful; see the notes after them.", "structure": {"cell": {"a": 5.46, "b": 13.506, "c": 5.561}, "sites": [["Sn", "8e", 0.0476, 0.1505, 0.4651], ["C", "4a", 0, 0, 0], ["O", "4c", 0.25, 0.25, 0.2504], ["N", "8e", 0.1231, 0.0665, 0.0874]], "relaxed_in": "r²SCAN", "starting_structure": "a calculated one from the Materials Cloud three-dimensional crystals database, as copied in the data set Massive Atomic Diversity"}, "values": {"host_band_gap_eV": 2.0, "stable_charges": null, "transition_levels": [{"charges": "+3/+2", "above_valence_band_eV": 0.87, "below_conduction_band_eV": 1.13}, {"charges": "+2/-1", "above_valence_band_eV": null, "below_conduction_band_eV": null}]}, "ground_state": {"method": "r²SCAN", "program": "our DFT code", "energy_above_hull_meV_per_atom": 78, "magnetic_order": "none"}, "notes_on_the_results": {"notes": ["VASP then ran HSE06 on five of the defect's structures and on the perfect cell, with the atoms held. Those are the states that were stable in r²SCAN or might become so, and the hybrid hasn't tested any other charge. The valence-band top is the perfect cell's highest level, moved by r²SCAN's step from its k-point to the true top, and the gap of 2.0 eV is HSE06's by our DFT code. These values leave out spin–orbit coupling, which hardly changes the ground state's gap.", "The study in r²SCAN has these doubts. The closed shell at a charge of +1 came out unstable beside a stable open one, from whose structure it wasn't started. So a lower form or spin of it may have been missed, and its energy and levels aren't settled. That charge may be the lowest in mid-gap, so the energy there isn't settled. The hybrid ran only on its structures, so a level beside a charge of +1 isn't settled here either.", "As the Fermi level rises through the gap, the defect's charge seems to go from +3 to +2, then −1. (+3/+2) lies 0.87 eV above the valence-band top and 1.13 eV below the conduction-band bottom. (+2/−1) isn't settled, and came out 1.18 eV above the valence-band top and 0.81 eV below the conduction-band bottom. It takes more than one electron at once (negative U), and there the charge +1 lies 0.29 eV higher and 0 lies 0.29 eV higher.", "Counting from the valence-band top, the study from r²SCAN's energies, in the same gap, has (+3/+2) at 0.83 eV; (+2/−1) at 1.05 eV. Not all of that study's levels are settled.", "At a charge of −1, it has 1 C at 1.75 Å, where N had 1 C at 1.22 Å, and lies 0.7 Å off the site. At a charge of +2, with one unpaired electron and 60% of the atoms' spin on one Sn, it has 2 O at 1.65 Å and 1 C at 1.94 Å, where N had 1 C at 1.22 Å, and lies 1.5 Å off the site, and one Sn atom has moved 1.2 Å away from the defect's site. At a charge of +3, it has 2 O at 1.66 Å and 1 C at 1.93 Å, where N had 1 C at 1.22 Å, and lies 1.4 Å off the site, and one Sn atom has moved 1.5 Å away from the defect's site.", "At a charge of 0, HSE06 leaves a force of 1.0 eV/Å, net of any in the perfect cell, on an atom of a localised state that misses being stable by 0.29 eV, so that state might gain up to some tenths of an eV by relaxing."], "on_the_method": {"known_error": "Only two deep acceptors' levels were checked, which were 0.06 and 0.13 eV deeper than measured."}}, "run_times": {"this_property": ["Our DFT code, r²SCAN single point (24 atoms, 24 k-points): 17 s on 4 vCPUs (AMD EPYC).", "Our DFT code, HSE06 single point with band energies (24 atoms, 24 k-points, bands at 3 k-points): 3.6 min on 16 vCPUs (AMD EPYC).", "Our DFT code, r²SCAN single point with band energies (24 atoms, 64 k-points, bands at 4 k-points): 27 s on 4 vCPUs (AMD EPYC).", "Our DFT code, r²SCAN DFPT Γ-point phonons, permittivity and Born charges with their ground state (24 atoms, 40 k-points, further k-points of its own for the field's response): 1.8 min on 16 vCPUs (AMD EPYC).", "Our DFT code, r²SCAN DFPT Γ-point phonons with their ground state (24 atoms, 168 k-points): 3.5 min on 16 vCPUs (AMD EPYC).", "pydefect, finite-size charge corrections, 20 runs: 2 to 5 s each on 4 vCPUs, summing to 56 s.", "Its runs, timed or not, include those on the perfect crystal, and the semilocal search for the defect's structures."]}}